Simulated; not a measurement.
{"formula": "LaMgZn2", "space_group": "Fm-3m", "property": "relaxed structure and formation energy", "method": {"name": "r²SCAN", "program": "dft", "known_error": "On alloys and other crystals with few anions or none in our tests, it missed measured formation enthalpies by 0.05 eV per atom and volumes by 1.5% on average. Its competing phases and elements may have used one too. Put on one zero, their energies agreed within 0.13 meV per atom in nine of ten, but about one magnetic run in fifty ended in another state."}, "notes": ["A learned potential took the relaxation's first steps, and DFT finished it. No distortion of lower symmetry was looked for, except any that an order of spins or orbitals brings, so the crystal may be unstable against one.", "The hull is built from a list of measured and predicted phases of these elements, in the same method. Most of those were relaxed by a learned potential and then loosely by DFT, which in a few left the potential's cell as it was.", "The states at the Fermi level are averaged over about 0.1 eV.", "The formation energy is relative to double hcp La, hcp Mg and hcp Zn.", "Our list of phases has no other structure of this formula, so none was compared.", "The relaxed crystal is itself among the listed phases, one from the Materials Project."], "structure": {"cell": {"a": 7.062}, "sites": [["La", "4a", 0, 0, 0], ["Mg", "4b", 0.5, 0.5, 0.5], ["Zn", "8c", 0.25, 0.25, 0.25]], "relaxed_in": "r²SCAN", "before_relaxation": {"source": "a calculated one from the Alexandria database", "space_group": "Fm-3m", "cell": {"a": 7.097}, "sites": [["La", "4a", 0, 0, 0], ["Mg", "4b", 0.5, 0.5, 0.5], ["Zn", "8c", 0.25, 0.25, 0.25]]}}, "values": {"formation_energy_eV_per_atom": -0.341, "energy_above_hull_meV_per_atom": 0, "cohesive_energy_eV_per_atom": 2.49, "band_gap_eV": 0.0, "states_at_fermi_level_per_eV_per_atom": 0.39, "unenhanced_sommerfeld_coefficient_mJ_per_K2_per_mol_of_atoms": 0.91, "density_g_per_cm3": 5.54, "volume_Å3_per_atom": 22.02, "magnetic_order": "none", "dimensions_of_bonding": 3, "is_polar": false, "nearest_neighbours_Å": {"La–Zn": 3.06, "Mg–Zn": 3.06}, "neighbours": {"La": "8 Zn at 3.06 Å and 6 Mg at 3.53 Å", "Mg": "8 Zn at 3.06 Å and 6 La at 3.53 Å", "Zn": "4 Mg at 3.06 Å and 4 La at 3.06 Å"}, "shortest_distances_of_other_pairs_Å": {"Zn–Zn": 3.53}, "lowest_mixture_of_other_formulas": [{"formula": "La2Mg3Zn3", "space_group": "R3m", "share_of_atoms": 0.444, "formation_energy_eV_per_atom": -0.285, "structure_is_from": "Alexandria"}, {"formula": "La3Mg3Zn8", "space_group": "Immm", "share_of_atoms": 0.389, "formation_energy_eV_per_atom": -0.329, "structure_is_from": "Alexandria"}, {"formula": "LaZn2", "space_group": "Imma", "share_of_atoms": 0.167, "formation_energy_eV_per_atom": -0.4, "structure_is_from": "the Materials Project"}], "energy_above_that_mixture_meV_per_atom": -19}, "measured": ["Measured on LaMgZn2 (phase not stated): Sommerfeld coefficient 1.35 mJ/(K²·mol of atoms) (polycrystal, specific heat).", "Measured on LaMgZn2 (phase not stated): band gap 0 eV (a metal, no gap)."], "notes_on_the_results": {"notes": ["No lower state came from starting with parallel or opposed spins."]}, "run_times": {"relaxation_and_ground_state": ["The learned potential PET-MAD, first guess at the structure, which DFT may not use (4 atoms): 11 s on 4 vCPUs (AMD EPYC).", "r²SCAN single point, 9 runs: from 5 s (4 atoms, 5×5×5 k-mesh, spin-polarised) to 11 s (8 atoms, 256 k-points, spin-polarised, light settings) on 4 vCPUs (AMD EPYC), summing to 60 s.", "r²SCAN relaxation, 2 runs (4 atoms, 4 steps): 7 s (432 k-points) and 12 s (13×13×13 k-mesh) on 4 vCPUs (AMD EPYC).", "r²SCAN single point with band energies (4 atoms, 8×8×8 k-mesh, bands at 96 k-points): 8 s on 4 vCPUs (AMD EPYC).", "Together these used 6.5 vCPU-minutes."]}}